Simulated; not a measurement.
{"formula": "Ti8CN7", "space_group": "Fm-3m", "property": "core-level shift in X-ray photoemission", "of": {"line": "N 1s", "reference": "TiN, in space group 225"}, "method": {"name": "r²SCAN without spin–orbit coupling, with a core electron lifted to the Fermi level on one atom in a supercell of 64 atoms, and the valence electrons relaxed (ΔSCF). Our own script subtracts the reference crystal's result", "program": "VASP 6.6.1", "known_error": "In our tests on 43 lines of metals it missed the measured shifts by 0.3 eV on average, and Pd's and Pt's in intermetallics were about 0.6 too high."}, "notes": ["The sites of N are numbered as the structure lists them, and a value without a site is the mean over its atoms.", "A positive shift is a higher binding energy than the reference's. The initial-state part is from the level's depth in the ground state, and the screening part is positive where the hole is screened less well than in the reference. Satellites, vibrations and surfaces are left out.", "The level's depth is from the crystal's own cell, and the screening part from two runs of the supercell with the same settings, with the hole and without. There the hole's atom is a species of its own, and the others may have softer PAW files.", "The reference was calculated at its measured structure."], "structure": {"cell": {"a": 8.488}, "sites": [["Ti", "8c", 0.25, 0.25, 0.25], ["Ti", "24e", 0.2475, 0, 0], ["C", "4a", 0, 0, 0], ["N", "4b", 0.5, 0.5, 0.5], ["N", "24d", 0, 0.25, 0.25]], "relaxed_in": "r²SCAN", "starting_structure": "an ordered model of a disordered alloy, made by putting other elements into a structure from the Materials Project or the Crystallography Open Database and relaxing it with the learned potential PET-OMat"}, "values": {"binding_energy_from_the_fermi_level_eV": 397.07, "binding_energy_shift_eV": -0.1, "initial_state_part_eV": -0.08, "screening_part_eV": -0.03, "binding_energy_from_the_fermi_level_by_site_eV": {"N1": 396.87, "N2": 397.1}, "binding_energy_shift_by_site_eV": {"N1": -0.31, "N2": -0.07}, "initial_state_part_by_site_eV": {"N1": -0.2, "N2": -0.06}, "screening_part_by_site_eV": {"N1": -0.1, "N2": -0.01}, "counted_from": "the Fermi level", "reference_counted_from": "the Fermi level"}, "ground_state": {"method": "r²SCAN", "program": "our DFT code", "energy_above_hull_meV_per_atom": 1, "magnetic_order": "none"}, "run_times": {"this_property": ["VASP, r²SCAN ground state with its core levels, 2 runs: 46 s (2 atoms, 22×22×22 k-mesh) and 3.1 min (16 atoms, 8×8×8 k-mesh) on 16 vCPUs (AMD EPYC).", "VASP, r²SCAN ΔSCF core-level binding energy from a ground state and a core-hole run, 3 runs: from 6.1 min (54 atoms, 4×4×4 k-mesh) to 16 min (64 atoms, 54 k-points) on 16 vCPUs (AMD EPYC), summing to 31 min.", "Together these used 9.2 vCPU-hours.", "Its runs, timed or not, include those on its reference."]}}